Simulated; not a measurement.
{"formula": "Sc2Au3Ga5", "space_group": "Cmc2_1", "property": "relaxed structure and formation energy", "method": {"name": "r²SCAN", "program": "our DFT code", "known_error": "On alloys and other crystals with few anions or none in our tests, it missed measured formation enthalpies by 0.05 eV per atom and volumes by 1.5% on average. Its competing phases and elements may have used any of our builds. Put on one zero, their energies agreed within 0.13 meV per atom in nine of ten, but about one magnetic run in fifty ended in another state."}, "notes": ["A learned potential took the relaxation's first steps, and DFT finished it. No distortion of lower symmetry was looked for, except any that an order of spins or orbitals brings, so the crystal may be unstable against one.", "The values with spin–orbit coupling rest on a further run, with no atom moved. All the others leave it out. In our tests on six compounds, our DFT code and VASP differed by 0.01 eV per atom on average in the coupling's effect on the formation energy.", "The hull is built from a list of measured and predicted phases of these elements, in the same method. Most of those were relaxed by a learned potential and then loosely by DFT, which in a few left the potential's cell as it was.", "In our tests the cohesive energies of 22 transition metals missed by 0.4 eV per atom on average, and a compound carries its elements' errors in proportion.", "The states at the Fermi level are averaged over about 0.1 eV.", "A label such as Sc1 counts that element's sites, in the structure's order.", "The formation energy is relative to hcp Sc (ferromagnetic in r²SCAN, unlike the real metal; the moments lower that metal by about 40 meV per Sc atom), fcc Au and α-Ga.", "Our list of phases has no other structure of this formula, so none was compared."], "structure": {"cell": {"a": 4.216, "b": 24.505, "c": 6.914}, "sites": [["Sc", "4a", 0, 0.0184, 0], ["Sc", "4a", 0, 0.3257, 0.0162], ["Au", "4a", 0, 0.1066, 0.7406], ["Au", "4a", 0, 0.2774, 0.5317], ["Au", "4a", 0, 0.4498, 0.779], ["Ga", "4a", 0, 0.1038, 0.359], ["Ga", "4a", 0, 0.2059, 0.2419], ["Ga", "4a", 0, 0.2075, 0.819], ["Ga", "4a", 0, 0.3836, 0.4837], ["Ga", "4a", 0, 0.4509, 0.1619]], "relaxed_in": "r²SCAN", "before_relaxation": {"source": "a calculated one from the Alexandria database", "space_group": "Cmc2_1", "cell": {"a": 4.283, "b": 24.739, "c": 6.945}, "sites": [["Sc", "4a", 0, 0.0178, 0], ["Sc", "4a", 0, 0.3265, 0.0163], ["Au", "4a", 0, 0.1063, 0.7388], ["Au", "4a", 0, 0.2774, 0.5298], ["Au", "4a", 0, 0.4502, 0.7808], ["Ga", "4a", 0, 0.1036, 0.3529], ["Ga", "4a", 0, 0.2056, 0.24], ["Ga", "4a", 0, 0.2075, 0.8171], ["Ga", "4a", 0, 0.3839, 0.4853], ["Ga", "4a", 0, 0.4509, 0.1644]]}}, "values": {"formation_energy_eV_per_atom": -0.555, "energy_above_hull_meV_per_atom": 4, "cohesive_energy_eV_per_atom": 3.81, "band_gap_eV": 0.0, "states_at_fermi_level_per_eV_per_atom": 0.25, "unenhanced_sommerfeld_coefficient_mJ_per_K2_per_mol_of_atoms": 0.59, "density_g_per_cm3": 9.57, "volume_Å3_per_atom": 17.86, "magnetic_order": "none", "formation_energy_with_spin_orbit_eV_per_atom": -0.583, "band_gap_with_spin_orbit_eV": 0.0, "states_at_fermi_level_with_spin_orbit_per_eV_per_atom": 0.26, "dimensions_of_bonding": 3, "is_polar": true, "nearest_neighbours_Å": {"Au–Ga": 2.53, "Sc–Au": 2.81, "Sc–Ga": 2.9}, "neighbours": {"Sc1": "5 Au (1 at 2.81, 2 at 2.96 and 2 at 3.10 Å), 8 Ga at 2.90 to 3.25 Å and 2 Sc at 3.57 Å [1 more Au at 3.48 Å]", "Sc2": "10 Ga at 2.93 to 3.53 Å and 6 Au at 3.10 to 3.55 Å", "Au1": "6 Ga at 2.53 to 2.71 Å and 3 Sc (1 at 2.81 and 2 at 3.10 Å)", "Au2": "7 Ga at 2.59 to 2.66 Å and 2 Sc at 3.29 Å", "Au3": "5 Ga at 2.54 to 2.65 Å and 4 Sc (2 at 2.96 and 2 at 3.10 Å)", "Ga1": "3 Au (2 at 2.54 and 1 at 2.64 Å), 1 Ga at 2.63 Å and 4 Sc (2 at 2.93, 1 at 3.15 and 1 at 3.25 Å)", "Ga2": "3 Au (2 at 2.59 and 1 at 2.66 Å), 4 Ga (1 at 2.63, 1 at 2.92 and 2 at 3.04 Å) and 3 Sc (2 at 2.94 and 1 at 3.32 Å)", "Ga3": "4 Au (1 at 2.53, 2 at 2.60 and 1 at 2.62 Å), 3 Ga (1 at 2.92 and 2 at 3.04 Å) and 3 Sc (2 at 3.08 and 1 at 3.20 Å)", "Ga4": "4 Au (1 at 2.61, 1 at 2.62 and 2 at 2.71 Å), 1 Ga at 2.77 Å and 3 Sc (2 at 3.20 and 1 at 3.53 Å) [6 more Ga at 3.27 to 3.53 Å]", "Ga5": "4 Au (1 at 2.57, 2 at 2.59 and 1 at 2.65 Å), 1 Ga at 2.77 Å and 5 Sc (2 at 2.90, 1 at 3.23 and 2 at 3.24 Å)"}, "lowest_mixture_of_other_formulas": [{"formula": "ScAuGa", "space_group": "Imm2", "share_of_atoms": 0.525, "formation_energy_eV_per_atom": -0.805, "structure_is_by_analogy": true}, {"formula": "AuGa2", "space_group": "Fm-3m", "share_of_atoms": 0.375, "formation_energy_eV_per_atom": -0.225, "structure_is_from": "the Materials Project"}, {"formula": "ScGa3", "space_group": "Pm-3m", "share_of_atoms": 0.1, "formation_energy_eV_per_atom": -0.513, "structure_is_from": "the Materials Project"}], "energy_above_that_mixture_meV_per_atom": 4}, "notes_on_the_results": {"notes": ["The relaxed crystal is itself among the listed phases, one from Alexandria.", "No lower state came from starting with parallel spins.", "Its electrons could fill whole bands, but these overlap the next by at least 1.92 eV."]}, "run_times": {"relaxation_and_ground_state": ["The learned potential PET-MAD, first guess at the structure, which DFT may not use (20 atoms): 11 s on 4 vCPUs (AMD EPYC).", "Our DFT code, r²SCAN single point (20 atoms, 36 k-points, spin-polarised): 89 s on 4 vCPUs (Intel Xeon).", "Our DFT code, r²SCAN single point, 4 runs (20 atoms): from 16 s (135 k-points, light settings) to 32 s (288 k-points) on 16 vCPUs (Intel Xeon), summing to 91 s.", "Our DFT code, r²SCAN relaxation (20 atoms, 120 k-points, 6 steps): 53 s on 16 vCPUs (Intel Xeon).", "Our DFT code, r²SCAN single point with band energies (20 atoms, 120 k-points, bands at 123 k-points): 67 s on 16 vCPUs (Intel Xeon).", "Our DFT code, r²SCAN single point with density of states (20 atoms, 100 k-points, 800-point k-mesh for the density of states): 41 s on 16 vCPUs (Intel Xeon).", "Our DFT code, r²SCAN+SOC single point with density of states (20 atoms, 100 k-points, 800-point k-mesh for the density of states): 4.0 min on 16 vCPUs (Intel Xeon).", "Together these used 2.3 vCPU-hours."]}}